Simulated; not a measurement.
{"formula": "Eu3Mn2CmO8", "space_group": "Amm2", "property": "Mössbauer parameters", "of": {"nucleus": "151Eu"}, "method": {"name": "r²SCAN", "program": "dft", "known_error": "In our tests its isomer shifts missed 26 measured ones by 1.3 mm/s on average, of a range of 14."}, "notes": ["The parameters are for atoms at rest. Velocities are for the γ ray of 21.54 keV. They are calculated without the U, on the structure and in the magnetic order that r²SCAN+U gave. The coupling is eQVzz, for the ground level's tabulated quadrupole moment Q of +903 mb (Stone, IAEA, INDC(NDS)-0833, 2021). A site's number counts its element's sites in the structure's order.", "The isomer shift is against EuF₃, from the density at the nucleus by a straight line that is fitted to the measured shifts of 26 sites. It spreads the shifts of Eu(II) about half as widely again as they are measured. For Eu(III) it has held only in oxides and a fluoride. Beside Cl and Br, r²SCAN left that ion partly divalent, and its shift 4 mm/s too low. We haven't compared this nucleus's calculated couplings with measured ones.", "Spin–orbit coupling is left out, which can move the gradients at and beside Eu and Cm. In our tests it moved some heavy elements' by next to nothing, and Bi's in Bi₂Se₃ by over half.", "The gradients are those of the magnetic state, whose order, uneven filling of the orbitals or slight distortion can give a site a gradient or an asymmetry that the structure's symmetry forbids.", "In a metal, Eu that is really trivalent or of intermediate valence can come out too nearly divalent, with a shift that is several mm/s too low.", "The remaining notes are on the crystal's structure and ground state.", "Nearly all the compounds of Cm from which the hull is built are copies of like elements' compounds, so a missing competing phase is likelier than usual.", "r²SCAN can make the volume of a compound of divalent Eu 5% too small. It also binds trivalent Eu too weakly, by about 0.6 eV for each Eu atom beyond its usual error, in our test against measurement.", "r²SCAN+U can choose the wrong magnetic order, or give one to a crystal that really has none."], "caution": "The crystal's structure or ground state is in some doubt; see the notes after the results.", "structure": {"cell": {"a": 5.347, "b": 5.347, "c": 12.707}, "sites": [["Eu", "2a", 0, 0, 0], ["Eu", "2a", 0, 0, 0.2878], ["Eu", "2b", 0.5, 0, 0.4994], ["Mn", "2a", 0, 0, 0.6424], ["Mn", "2b", 0.5, 0, 0.143], ["Cm", "2b", 0.5, 0, 0.7847], ["O", "2a", 0, 0, 0.4703], ["O", "2a", 0, 0, 0.8177], ["O", "2b", 0.5, 0, 0.3175], ["O", "2b", 0.5, 0, 0.9633], ["O", "8f", 0.2522, 0.2482, 0.6458]], "relaxed_in": "r²SCAN+U (U = 1.7 eV on Mn)", "starting_structure": "a guess, made by putting other elements into another crystal's structure, with its cell estimated from like compounds, by learned potentials and a fit to DFT's volumes"}, "values": {"sites": {"Eu1": {"isomer_shift_mm_per_s": -7.7, "quadrupole_coupling_mm_per_s": null}, "Eu2": {"isomer_shift_mm_per_s": -7.3, "quadrupole_coupling_mm_per_s": null}, "Eu3": {"isomer_shift_mm_per_s": -7.4, "quadrupole_coupling_mm_per_s": null}}, "mean_isomer_shift_mm_per_s": -7.5}, "ground_state": {"method": "r²SCAN+U", "program": "dft", "energy_above_hull_meV_per_atom": 17, "magnetic_order": "ferrimagnetic", "kind_of_order_is_decided_in_this_method": false}, "notes_on_the_results": {"notes": ["At Eu1 the calculation gives a quadrupole coupling eQVzz of +21.41 mm/s, from Vzz = +17.0 along b and η = 0.87, with Vzz in 10²¹ V/m².", "At Eu2 the calculation gives a quadrupole coupling eQVzz of −16.94 mm/s, from Vzz = −13.5 along c (towards a neighbouring O) and η = 0.02, with Vzz in 10²¹ V/m².", "At Eu3 the calculation gives a quadrupole coupling eQVzz of +22.27 mm/s, from Vzz = +17.7 along a and η = 0.92, with Vzz in 10²¹ V/m².", "No quadrupole coupling is given as a value, since the f shell isn't half full, and this calculation can't be relied on for which of its orbitals are filled.", "No hyperfine field is given, since in our tests at Eu and Gd its contact part was 3 to 8 times the whole measured field.", "The remaining notes are on the crystal's structure and ground state.", "Two compounds that might be among its lowest competing phases, EuMn₂CmO₆ (structure by analogy, space group Pmc2_1, with 20 atoms in its primitive cell) and Eu₅Cm₁₁O₂₄ (structure by analogy, space group P1, with 40 atoms in its primitive cell), went uncalculated, so the energy above the hull may be too low.", "Its Eu has a moment of about 6 μB, which marks it as trivalent, or nearly so. The real trivalent ion has no moment in its ground state, since its orbital moment, which is left out here, cancels its spin. r²SCAN+U also puts its one empty majority-spin 4f level at or just above the Fermi level, which closes any real gap or makes it far too narrow.", "The magnetic order is undecided, since the lowest states are too close to rank with confidence.", "The electrons with a U may settle in several states, and this is the lowest that a search found in this cell. The magnetic order is in doubt, since the runs that ranked the orders may have filled the orbitals differently.", "r²SCAN puts europium's filled 4f states too high, which often closes a gap, and then makes its magnetic order unreliable. In that functional the crystal's electrons nearly fill whole bands, so the real one may well be a semiconductor.", "Spin–orbit coupling takes the ground state's density of states at the Fermi level from 0.89 to 1.30 per eV per atom. So large a change may come from a sharp peak, and is then unreliable."]}, "run_times": {"this_property": ["r²SCAN single point (14 atoms, 75 k-points, spin-polarised): 3.2 min on 4 vCPUs (Intel Xeon).", "r²SCAN single point (14 atoms, 480 k-points, spin-polarised): 3.4 min on 16 vCPUs (Intel Xeon).", "r²SCAN single point with electric field gradients, 2 runs (14 atoms, spin-polarised): 3.1 min (480 k-points) and 6.7 min (1,050 k-points) on 16 vCPUs (Intel Xeon).", "Together these used 3.7 vCPU-hours."]}}